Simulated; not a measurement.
{"formula": "Pd2PtAu", "space_group": "R-3m", "property": "orbital make-up of the electronic states", "method": {"name": "r²SCAN, with Löwdin's projections of the states", "program": "our DFT code", "known_error": "In our tests on 61 crystals, our DFT code and VASP agreed within 0.05 eV on a centre and 1 point on a share nine times in ten, but another choice of orbitals often changes a share by 10 to 60% of itself, and typically moves a centre by 0.1 eV, or by 0.3 for an early metal's d and 0.7 for a metal's p."}, "notes": ["Our DFT code projects the states on free atoms' orbitals, made orthogonal by Löwdin's method, and our own script averages over energy, so counts and shares are approximate.", "A shell's centre is the mean energy of the middle 80% of its filled states, over all its element's atoms, and its marks are the means around their 10% and 90% points. Its count includes its share of the bonds, so a formally empty shell has one too.", "Energies are from the Fermi level, and states are counted down to −12 eV. A shell may have gaps between its marks, so its centre is a mean and needn't be a level. Weight in a distant band can pull a mark far out, and the centre too.", "Densities of states are of both spins, and are converged to about 5%, except beside narrow peaks and in dips. Those at the Fermi level are averaged over about 0.1 eV, so beside a steep edge they take in its tail.", "The rest of the states lies in shells that aren't named, such as most elements' outer s, or in no orbital, as between the atoms. Most metals' empty p shells aren't projected on, so their neighbours' counts and shares take in part of that weight.", "These states are calculated without spin–orbit coupling, which would split Au 5d and Pt 5d."], "caution": "The crystal's structure or ground state is in some doubt; see the notes after the results.", "values": {"filled_shells": {"Pd 4d": {"electrons_per_atom": 9.3, "centre_eV": -2.39, "lower_mark_eV": -4.8, "upper_mark_eV": -0.5}, "Pt 5d": {"electrons_per_atom": 8.9, "centre_eV": -3.1, "lower_mark_eV": -5.4, "upper_mark_eV": -0.5}, "Au 5d": {"electrons_per_atom": 9.7, "centre_eV": -4.17, "lower_mark_eV": -6.1, "upper_mark_eV": -1.6}}, "states_at_the_fermi_level_per_eV_per_atom": 1.12, "mean_states_per_eV_per_atom_in_ranges_from_the_fermi_level": {"−1.5 to 0 eV": 1.56, "−0.3 to 0 eV": 1.47, "0 to 0.3 eV": 0.83, "0 to 1.5 eV": 0.41}, "shares_at_the_fermi_level_percent": {"Pd 4d": 56, "Pt 5d": 33, "Au 5d": 4, "the rest": 7}, "states_at_the_fermi_level_per_eV_per_atom_of_its_element": {"Pd 4d": 1.25, "Pt 5d": 1.48, "Au 5d": 0.18}}, "structure": {"cell": {"a": 2.803, "c": 27.582}, "sites": [["Pd", "6c", 0, 0, 0.2516], ["Pt", "3a", 0, 0, 0], ["Au", "3b", 0, 0, 0.5]], "relaxed_in": "r²SCAN", "starting_structure": "a calculated one from the Alexandria database"}, "ground_state": {"method": "r²SCAN", "program": "our DFT code", "energy_above_hull_meV_per_atom": 38, "magnetic_order": "ferromagnetic", "kind_of_order_is_decided_in_this_method": false}, "notes_on_the_results": {"notes": ["Within 1.5 eV of the Fermi level the density of states, per eV and atom and averaged over about 0.1 eV, is highest (1.83) at the lower end of that range. Within 1.5 eV of the Fermi level it is lowest (0.25) at +1.45 eV.", "The remaining notes are on the crystal's structure and ground state.", "The magnetic order is undecided, since the lowest states are too close to rank with confidence. DFT often gives a metal weak moments that the real one lacks, so this one's may not be real.", "The moments vanish in a run with spin–orbit coupling, so the magnetic order that is given may exist only without it."]}, "run_times": {"this_property": ["Our DFT code, r²SCAN single point with density of states, 3 runs (4 atoms, 27×27×27 k-mesh for the density of states, spin-polarised): from 38 s (15×15×15 k-mesh) to 2.1 min (22×22×22 k-mesh) on 16 vCPUs, summing to 3.7 min."]}}